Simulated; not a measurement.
{"series": "elimination from an adsorbed fragment, as the crystal changes (reaction: GaCl₂* + H* → GaCl* + HCl(g); face: (10-10); cover of the other sites: none; site: two bonded surface atoms; group's atom: the anion)", "what_changes": "the crystal", "about": "These values are gathered from the members' own records, and the series may have further members that aren't given here. A pair of members is compared in the methods that have both. The methods disagree on it if two put it in opposite orders, each by more than any stated margin, and it's otherwise too close to tell if one is within that margin. Signs are counted likewise. A percentage is null where the mean size is within the margin. Agreement between methods doesn't show that they're right.", "quantities": [{"quantity": "the largest rise on the whole way from the reactants to the products, any desorption included, in eV", "methods_and_checks": ["Plane-wave PAW DFT on slabs in the DFT code, with no zero-point terms. A learned potential proposed the structures, r²SCAN+rVV10 converged them, and any other method is a single point on those. This sort of step hasn't been checked against measurements. Where 17 of our saddles' energies from the gas were set against experiments, mostly for small molecules on silicon and metals, r²SCAN+rVV10 was off by 0.38 eV on average (70% of their mean size), and too low in 16. On the same structures the error was 0.30 eV (55%) in rev-vdW-DF2, 0.28 eV (51%) in RPBE. RPBE has no dispersion term, so can put a state that dispersion binds, as it does a large adsorbed molecule, far too high. The methods' agreement is therefore also counted without it."], "members": [{"member": "GaN, at two bonded surface atoms (Ga–H and N–GaCl₂)", "note": "Its own record lists a doubt.", "r²SCAN+rVV10": 2.03, "HSE06-D3(BJ)": 1.95, "rev-vdW-DF2": 1.56, "RPBE": 1.15, "ωB97M-V": 1.85}, {"member": "InN, at two bonded surface atoms (In–H and N–GaCl₂)", "note": "Its own record lists a doubt.", "r²SCAN+rVV10": 2.13, "HSE06-D3(BJ)": 2.06, "rev-vdW-DF2": 1.66, "RPBE": 1.27}], "agreement": {"margin": 0.03, "all methods but RPBE": {"on_each_member's_sign": {"agree": 2, "disagree": 0}, "on_each_pair's_order": {"agree": 1, "disagree": 0}}, "all methods": {"on_each_member's_sign": {"agree": 2, "disagree": 0}, "on_each_pair's_order": {"agree": 1, "disagree": 0}}, "HSE06-D3(BJ) against r²SCAN+rVV10": {"on_each_member's_sign": {"agree": 2, "disagree": 0}, "on_each_pair's_order": {"agree": 1, "disagree": 0}, "mean_difference": -0.075, "mean_absolute_difference_as_percent_of_the_mean_size": 3.6, "mean_absolute_difference_in_changes_between_members_as_percent_of_their_mean_size": 10.0}, "rev-vdW-DF2 against r²SCAN+rVV10": {"on_each_member's_sign": {"agree": 2, "disagree": 0}, "on_each_pair's_order": {"agree": 1, "disagree": 0}, "mean_difference": -0.47, "mean_absolute_difference_as_percent_of_the_mean_size": 22.6, "mean_absolute_difference_in_changes_between_members_as_percent_of_their_mean_size": 0.0}, "RPBE against r²SCAN+rVV10": {"on_each_member's_sign": {"agree": 2, "disagree": 0}, "on_each_pair's_order": {"agree": 1, "disagree": 0}, "mean_difference": -0.87, "mean_absolute_difference_as_percent_of_the_mean_size": 41.8, "mean_absolute_difference_in_changes_between_members_as_percent_of_their_mean_size": 20.0}}}, {"quantity": "the reaction energy, in eV"}]}